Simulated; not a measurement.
{"formula": "ZnGa2Al", "space_group": "P4/mmm", "property": "electric field gradients and quadrupole couplings", "method": {"name": "r²SCAN", "program": "dft", "known_error": "In our tests on 74 crystals, 83 quadrupole couplings of various elements lay typically 10% from the measured ones, and within 25% four times in five, though small ones can be far off."}, "notes": ["The gradients are for atoms at rest. Vzz is the tensor's principal value of largest size. A coupling is the size of eQVzz/h, for the isotope's tabulated quadrupole moment Q (Stone, IAEA, INDC(NDS)-0833, 2021)."], "caution": "Some of these results are doubtful; see the notes after them.", "structure": {"cell": {"a": 4.067, "c": 3.936}, "sites": [["Zn", "1a", 0, 0, 0], ["Ga", "2e", 0, 0.5, 0.5], ["Al", "1c", 0.5, 0.5, 0]], "relaxed_in": "r²SCAN", "starting_structure": "a calculated one from the Alexandria database"}, "values": {"sites": {"Zn": {"Vzz_1e21_V_per_m2": 0.87, "asymmetry": 0.0, "isotope": "67Zn", "quadrupole_coupling_size_MHz": 2.55, "highest_NQR_line_MHz": 0.766}, "Ga": {"Vzz_1e21_V_per_m2": 2.1, "asymmetry": 0.48, "isotope": "69Ga", "quadrupole_coupling_size_MHz": 8.7, "highest_NQR_line_MHz": 4.51}, "Al": {"Vzz_1e21_V_per_m2": -0.12, "asymmetry": 0.0, "Vzz_axis": "along c", "isotope": "27Al", "quadrupole_coupling_size_MHz": 0.431, "highest_NQR_line_MHz": 0.129}}}, "ground_state": {"method": "r²SCAN", "program": "dft", "energy_above_hull_meV_per_atom": 108, "magnetic_order": "none"}, "notes_on_the_results": {"notes": ["By Löwdin's projections, Al's p orbital along the axis of Vzz holds 0.62 electrons, and the two across it 0.73 each on average. These counts move charge from anions to cations, so they compare only between sites with like neighbours, and to about 0.03 electron. In our tests an imbalance of under 0.2 electron followed the gradient poorly.", "At Zn and Ga, a coarser mesh of k-points may change the gradient by up to a quarter, or by 0.04 × 10²¹ V/m² where it is small."]}, "run_times": {"this_property": ["r²SCAN single point with electric field gradients (4 atoms, 15,200 k-points): 15 s on 16 vCPUs (Intel Xeon).", "r²SCAN single point with electric field gradients (4 atoms, 5,880 k-points): 27 s on 4 vCPUs (Intel Xeon).", "r²SCAN single point (4 atoms, 3,168 k-points): 12 s on 4 vCPUs (Intel Xeon).", "Together these used 6.6 vCPU-minutes."]}}